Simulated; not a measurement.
{"formula": "SrY2S4", "space_group": "I-42d", "property": "electric field gradients and quadrupole couplings", "method": {"name": "r²SCAN", "program": "dft", "known_error": "In our tests on 74 crystals, 83 quadrupole couplings of various elements lay typically 10% from the measured ones, and within 25% four times in five, though small ones can be far off."}, "notes": ["The gradients are for atoms at rest. Vzz is the tensor's principal value of largest size. A coupling is the size of eQVzz/h, for the isotope's tabulated quadrupole moment Q (Stone, IAEA, INDC(NDS)-0833, 2021).", "The remaining notes are on the crystal's structure and ground state.", "The gap in r²SCAN is typically 20 to 30% too narrow, by our tests."], "caution": "The crystal's structure or ground state is in some doubt; see the notes after the results.", "values": {"sites": {"Sr": {"Vzz_1e21_V_per_m2": 3.79, "asymmetry": 0.0, "isotope": "87Sr", "quadrupole_coupling_size_MHz": 28.0, "highest_NQR_line_MHz": 4.66}, "Y": {"Vzz_1e21_V_per_m2": 7.62, "asymmetry": 0.43}, "S": {"Vzz_1e21_V_per_m2": 2.44, "asymmetry": 0.66, "Vzz_axis": "at 64° to its shortest bond (to Y)", "isotope": "33S", "quadrupole_coupling_size_MHz": 4.1, "highest_NQR_line_MHz": 2.19}}}, "structure": {"cell": {"a": 8.539, "c": 8.522}, "sites": [["Sr", "4a", 0, 0, 0], ["Y", "8d", 0.3848, 0.25, 0.125], ["S", "16e", 0.0709, 0.1744, 0.3162]], "relaxed_in": "r²SCAN", "starting_structure": "a calculated one from the Alexandria database"}, "ground_state": {"method": "r²SCAN", "program": "dft", "energy_above_hull_meV_per_atom": 80, "magnetic_order": "none"}, "notes_on_the_results": {"notes": ["By Löwdin's projections, S's p orbital along the axis of Vzz holds 1.58 electrons, and the two across it 1.61 each on average. These counts move charge from anions to cations, so they compare only between sites with like neighbours, and to about 0.03 electron. In our tests an imbalance of under 0.2 electron followed the gradient poorly.", "The remaining notes are on the crystal's structure and ground state.", "The crystal lies 80 meV per atom above another structure of this formula, one from the Materials Project in space group Pnma."]}, "run_times": {"this_property": ["r²SCAN single point with electric field gradients (14 atoms, 5×5×5 k-mesh): 21 s on 4 vCPUs (Intel Xeon).", "r²SCAN single point (14 atoms, 5×5×5 k-mesh): 31 s on 4 vCPUs (Intel Xeon).", "Together these used 3.5 vCPU-minutes."]}}